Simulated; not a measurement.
{"material": "amorphous Hf₅₀La₃₉Zr₁₁ oxynitride with 13% N", "nominal_atomic_percent": {"Hf": 18.55, "La": 14.47, "N": 8.18, "O": 54.72, "Zr": 4.08}, "how_its_cells_were_made": "The learned potential PET-MAD-S 1.6 cooled 6 melts of about 97 atoms (starting temperature 4300 to 4500 K) at 96 to 99 K/ps, with its pressure corrected to DFT's, to 45% of their starting temperature, and then to 300 K in a few ps. VASP, in r²SCAN+rVV10 without spin, then relaxed each glass's atoms and volume at 0 K. Springs kept the hot anions from pairing. So fast a quench leaves more disorder than a real glass has, and the composition may really crystallise or unmix.", "cell": "Number 5 of 6. One cell's values scatter about the glass's.", "atoms_in_the_cell": {"Hf": 18, "La": 14, "N": 8, "O": 53, "Zr": 4}, "structure": {"method": "A learned potential's quench, last relaxed in r²SCAN+rVV10 by our DFT code.", "cubic_cell_side_angstrom": 11.099, "positions_angstrom": {"Hf": [[6.98, 3.75, 5.88], [8.97, 0.7, 5.9], [9.08, 2.45, 8.85], [1.21, 6.56, 8.23], [3.11, 6.65, 10.89], [0.07, 2.02, 0.17], [5.57, 0.61, 5.6], [7.57, 9.94, 3.4], [5.31, 6.18, 8.68], [4.2, 8.83, 3.99], [2.1, 6.66, 5.28], [7.12, 9.91, 7.96], [6.15, 7.05, 5.61], [1.51, 8.47, 2.04], [10.69, 0.11, 3.04], [1.78, 10.25, 10.44], [10.8, 5.27, 0.43], [4.68, 5.61, 2.96]], "La": [[4.99, 9.35, 0.45], [10.67, 4.22, 6.21], [7.62, 0.79, 0.35], [3.5, 9.19, 7.5], [3.44, 3.21, 0.2], [5.05, 1.42, 9.0], [8.9, 6.18, 3.34], [10.36, 8.48, 5.61], [1.41, 3.83, 3.04], [9.47, 8.54, 0.62], [7.13, 4.55, 11.07], [3.67, 3.76, 6.23], [1.42, 1.1, 6.61], [5.69, 2.35, 2.81]], "N": [[5.95, 5.36, 6.84], [0.26, 9.95, 1.63], [10.84, 1.91, 2.12], [1.8, 5.31, 6.88], [4.08, 7.48, 5.56], [8.9, 8.83, 8.29], [9.81, 0.82, 10.18], [2.56, 8.48, 0.28]], "O": [[0.21, 7.0, 1.53], [4.42, 7.55, 2.42], [2.99, 5.26, 4.11], [1.95, 8.29, 4.0], [6.59, 10.46, 9.78], [3.31, 10.03, 2.42], [3.16, 2.1, 7.86], [0.04, 6.29, 4.74], [7.28, 2.55, 9.76], [5.24, 1.56, 0.41], [7.24, 6.11, 9.31], [1.48, 3.07, 5.27], [8.48, 3.69, 7.29], [9.43, 10.34, 4.48], [10.31, 6.18, 7.88], [3.69, 10.3, 9.73], [1.34, 8.05, 6.83], [4.72, 4.56, 9.68], [3.04, 5.38, 1.37], [9.92, 3.67, 10.35], [5.38, 4.38, 1.55], [8.57, 0.59, 2.61], [8.32, 7.13, 5.87], [5.27, 10.8, 7.4], [3.7, 10.41, 5.29], [7.23, 9.69, 1.41], [6.17, 8.07, 7.61], [1.11, 3.73, 0.57], [10.7, 2.19, 7.59], [1.34, 10.57, 8.48], [5.67, 0.02, 3.52], [10.1, 1.89, 4.76], [7.74, 2.97, 1.68], [8.61, 4.2, 4.58], [6.19, 8.75, 4.35], [8.96, 6.17, 0.55], [1.81, 1.11, 10.96], [3.13, 2.27, 2.39], [5.42, 4.03, 4.38], [7.35, 1.86, 4.83], [10.55, 10.66, 6.66], [11.08, 9.17, 10.07], [5.06, 7.2, 10.6], [6.5, 6.22, 3.78], [1.19, 5.97, 10.2], [3.27, 7.02, 8.74], [4.06, 1.76, 4.84], [7.34, 10.51, 5.87], [8.4, 0.6, 7.9], [5.81, 2.32, 6.81], [8.92, 8.43, 3.0], [1.23, 0.25, 4.22], [10.23, 4.47, 2.33]], "Zr": [[9.13, 2.73, 3.11], [3.03, 0.57, 3.53], [10.29, 10.45, 8.71], [8.43, 6.9, 7.91]]}}, "density": {"method": "The volume that VASP's r²SCAN+rVV10 gave after the learned potential's quench.", "known_error": "It was 4% from the measured density (root mean square) in 45 oxide glasses and dense films.", "g_per_cm3": 7.87}, "thermal_conductivity": {"method": "Calculated by the harmonic theory of Allen and Feldman, in r²SCAN+rVV10 without spin, by our plane-wave PAW DFT code. That relaxed the cell's atoms again at its volume, to 0.003 eV/Å, and found its force constants by perturbation theory, at 500 eV and Γ. They were interpolated to 4×4×4 wavevectors, with the long-ranged forces of the Born charges. A mode's diffusivity sums its couplings to the others by the heat flux, and we gave that sum's delta function a Gaussian's standard deviation of 0.99 meV, which is four spacings of the lower half of the modes. The modes have Bose–Einstein statistics, and the structure is frozen at every temperature. Anharmonicity, the long free paths of sound waves, any electrons' heat and a film's interfaces are left out.", "known_error": "It usually reads low, and it failed its check on films. For about 55 bulk oxide glasses at room temperature, it gave a median 0.8 of the measured value, and 0.65 to 1.1 for eight in ten. About a quarter of those were measured as diffusivities, which we multiplied by our own heat capacities. For 19 oxide and nitride films the median was 0.8 too, but that range was 0.5 to 1.6, and it predicted the changes between one laboratory's films no better than assuming none. In–Zn and In–Ga–Zn oxides read 0.45 to 0.75, and no oxide of Hf or Zr could be checked. Other temperatures are nearly unchecked, and the cold values can be much lower still, as Si₃N₄'s was at 100 K.", "cautions": ["Some of these results are doubtful; see the notes after them."], "at_300_k_w_per_m_k": 0.815, "along_x_y_and_z_at_300_k_w_per_m_k": [0.821, 0.824, 0.801], "by_temperature_w_per_m_k": {"100 K": 0.442, "150 K": 0.59, "200 K": 0.694, "250 K": 0.766, "300 K": 0.815, "400 K": 0.875, "500 K": 0.907, "600 K": 0.926}, "notes_on_the_results": {"cautions": ["In this cell, the Bragg reflections are near or over our limit for a glass, so there may be some crystalline order."]}}, "dielectric_response": {"method": "Perturbation theory in r²SCAN+rVV10 by our DFT code, on a shifted 2×2×2 mesh, with the ions' part from the harmonic modes at Γ. One soft mode can dominate that part in a cell.", "known_error": "These weren't themselves checked against measurements. In 356 oxide cells both constants were a median 2% above those of a method in VASP, whose static constant erred by about 25% against measured oxides. That one was 1.6 to 1.8 times too high for five of nine films with much La or Zr, and only 0.4 to 0.6 of the four highest measured constants, those of Nb₂O₅, SrTa₂O₆, LaLuO₃ and a bismuth borate.", "electronic_dielectric_constant": 4.77, "static_dielectric_constant": 26.0, "mean_born_charges_e": {"Hf": 4.78, "La": 4.28, "N": -3.15, "O": -2.64, "Zr": 4.82}}, "run_times": ["r²SCAN+rVV10 relaxation, perturbation theory with a field and Allen–Feldman sums in our DFT code (97 atoms): 847 s on 16 vCPUs (AMD EPYC)."]}